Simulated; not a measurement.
{"formula": "Y3Ir3Si", "space_group": "C2/m", "property": "electric field gradients and quadrupole couplings", "method": {"name": "r²SCAN", "program": "dft", "known_error": "These runs use's own PAW data, which differ from the ground state's."}, "notes": ["The gradients are for atoms at rest. Vzz is the tensor's principal value of largest size. A coupling is the size of eQVzz/h, for the isotope's tabulated quadrupole moment Q (Stone, IAEA, INDC(NDS)-0833, 2021). A site's number counts its element's sites in the structure's order.", "Spin–orbit coupling is left out, which can move the gradients at and beside Ir. In our tests it moved some heavy elements' by next to nothing, and Bi's in Bi₂Se₃ by over half."], "caution": "Some of these results are doubtful; see the notes after them.", "values": {"sites": {"Y1": {"Vzz_1e21_V_per_m2": 6.26, "asymmetry": 0.26}, "Y2": {"Vzz_1e21_V_per_m2": 2.42, "asymmetry": 0.3}, "Y3": {"Vzz_1e21_V_per_m2": -1.65, "asymmetry": 0.02}, "Ir1": {"Vzz_1e21_V_per_m2": 3.65, "asymmetry": 0.16, "Vzz_axis": "along b", "isotope": "191Ir", "quadrupole_coupling_size_MHz": 72.1, "highest_NQR_line_MHz": 36.2}, "Ir2": {"Vzz_1e21_V_per_m2": 19.8, "asymmetry": 0.45, "Vzz_axis": "along b", "isotope": "191Ir", "quadrupole_coupling_size_MHz": 391, "highest_NQR_line_MHz": 202}, "Ir3": {"Vzz_1e21_V_per_m2": 21.1, "asymmetry": 0.88, "Vzz_axis": "along b", "isotope": "191Ir", "quadrupole_coupling_size_MHz": 416, "highest_NQR_line_MHz": 233}, "Si": {"Vzz_1e21_V_per_m2": 1.68, "asymmetry": 0.21}}}, "structure": {"cell": {"a": 10.33, "b": 4.012, "c": 14.492, "beta": 108.66}, "sites": [["Y", "4i", 0.0132, 0, 0.3801], ["Y", "4i", 0.1111, 0, 0.9265], ["Y", "4i", 0.2415, 0, 0.2218], ["Ir", "4i", 0.3311, 0, 0.4606], ["Ir", "4i", 0.3861, 0, 0.9228], ["Ir", "4i", 0.4605, 0, 0.7626], ["Si", "4i", 0.2739, 0, 0.6121]], "relaxed_in": "r²SCAN", "starting_structure": "a calculated one from the Alexandria database"}, "ground_state": {"method": "r²SCAN", "program": "dft", "energy_above_hull_meV_per_atom": 50, "magnetic_order": "none"}, "notes_on_the_results": {"notes": ["By Löwdin's projections in the DFT code, Ir1's d orbitals hold 8.14 electrons, and dxy + dx²−y² − (dxz + dyz)/2 − dz² is +0.05, with z along the axis of Vzz; Ir2's d orbitals hold 8.21 electrons, and dxy + dx²−y² − (dxz + dyz)/2 − dz² is −0.09, with z along the axis of Vzz; Ir3's d orbitals hold 8.21 electrons, and dxy + dx²−y² − (dxz + dyz)/2 − dz² is −0.12, with z along the axis of Vzz. These counts move charge from anions to cations, so they compare only between sites with like neighbours, and to about 0.03 electron. A positive imbalance makes Vzz more positive, but uneven p orbitals, which aren't counted, often outweigh it.", "The gradient at Ir1, Ir2 and Ir3 is less sure than the known error says.", "At Y1, Y2, Y3 and Si, a coarser mesh of k-points may change the gradient by up to a quarter, or by 0.04 × 10²¹ V/m² where it is small.", "Where the asymmetry is near 1, Vzz's sign and axis say little."]}, "run_times": {"this_property": ["r²SCAN single point with electric field gradients (14 atoms, 800 k-points): 53 s on 16 vCPUs (Intel Xeon).", "r²SCAN single point with electric field gradients on a coarser k-mesh as a check (14 atoms, 400 k-points): 57 s on 4 vCPUs (Intel Xeon).", "r²SCAN single point (14 atoms, 400 k-points): 30 s on 16 vCPUs (AMD EPYC).", "Together these used 26 vCPU-minutes."]}}